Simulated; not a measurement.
{"formula": "BaSbO2Cl", "space_group": "Cmcm", "property": "Seebeck coefficient against doping and temperature", "of": {"carriers": "holes"}, "method": {"name": "Boltzmann equation at a constant relaxation time, on HSE06's bands with spin–orbit coupling, as our own script fitted them to its levels and r²SCAN's", "program": "The DFT code and BoltzTraP2 26.3.1", "known_error": "In our only tests with gaps over 1 eV in r²SCAN, on three oxides and TiCoSb, whose gaps reach 2.2 eV, it fell short of all 14 measured coefficients, typically by a third."}, "notes": ["BoltzTraP2 interpolated the bands from 203 k-points that symmetry leaves distinct, and misses further points near the edges by about 1 meV.", "Each mass is that of one parabolic band with as many holes and the same conductivity or Seebeck coefficient.", "The values without an axis are for grains of all orientations side by side.", "While one sign of carrier conducts, the coefficient depends on how the relaxation time changes with energy, and not on its length. The second set of values has scattering in proportion to the density of states, which in doped crystals missed measurements by more, nearly always falling short, and sometimes had the wrong sign.", "The highest power factor is sought among the dopings of 10¹⁷ to 10²¹ per cm³ that give the coefficient the carriers' own sign, and leave the Fermi level within 0.5 eV of the gap.", "Doping only moves the Fermi level in the static crystal's bands, which is crude at 10²¹ per cm³. Phonon drag and polarons are left out, and whether the crystal can be so doped or so heated isn't calculated.", "The remaining notes are on the crystal's structure and ground state.", "The gap in r²SCAN is typically 20 to 30% too narrow, by our tests."], "structure": {"cell": {"a": 5.88, "b": 12.924, "c": 5.544}, "sites": [["Ba", "4c", 0, 0.1278, 0.25], ["Sb", "4c", 0, 0.4311, 0.25], ["O", "8e", 0.2837, 0, 0], ["Cl", "4c", 0, 0.7518, 0.25]], "relaxed_in": "r²SCAN", "starting_structure": "a measured one from the Crystallography Open Database"}, "values": {"net_doping_per_cm3": [1e+18, 1e+19, 1e+20, 1e+21], "seebeck_coefficient_microvolt_per_K": {"300 K": [679, 480, 282, 90], "600 K": [735, 537, 338, 141], "900 K": [768, 570, 372, 174]}, "seebeck_coefficient_with_scattering_by_density_of_states_microvolt_per_K": {"300 K": [674, 476, 278, 83], "600 K": [728, 529, 331, 133], "900 K": [770, 572, 374, 182]}, "seebeck_coefficient_by_axis_microvolt_per_K": {"a": {"300 K": [669, 470, 272, 76], "600 K": [713, 514, 315, 111], "900 K": [731, 532, 333, 126]}, "b": {"300 K": [682, 483, 285, 94], "600 K": [740, 542, 344, 147], "900 K": [768, 570, 372, 171]}, "c": {"300 K": [691, 493, 294, 104], "600 K": [757, 559, 361, 166], "900 K": [798, 599, 401, 205]}}, "conductivity_over_relaxation_time_1e18_per_ohm_m_s": {"300 K": [0.0092, 0.092, 0.92, 9.0], "600 K": [0.0088, 0.088, 0.88, 8.4], "900 K": [0.0083, 0.083, 0.83, 7.9]}, "conductivity_over_relaxation_time_by_axis_1e18_per_ohm_m_s": {"a": {"300 K": [0.015, 0.15, 1.5, 13], "600 K": [0.013, 0.13, 1.3, 11], "900 K": [0.01, 0.1, 1.0, 8.8]}, "b": {"300 K": [0.0013, 0.013, 0.13, 1.3], "600 K": [0.0012, 0.012, 0.12, 1.2], "900 K": [0.0012, 0.012, 0.12, 1.2]}, "c": {"300 K": [0.011, 0.11, 1.2, 13], "600 K": [0.013, 0.13, 1.3, 13], "900 K": [0.013, 0.13, 1.3, 14]}}, "fermi_level_below_the_valence_band_top_eV": {"300 K": [-0.15, -0.09, -0.03, 0.07], "600 K": [-0.34, -0.22, -0.1, 0.05], "900 K": [-0.54, -0.37, -0.18, 0.03]}, "conductivity_mass_in_electron_masses": {"300 K": [3.1, 3.1, 3.1, 3.1], "600 K": [3.2, 3.2, 3.2, 3.3], "900 K": [3.4, 3.4, 3.4, 3.6]}, "seebeck_mass_in_electron_masses": {"300 K": [4.2, 4.2, 4.1, 3.2], "600 K": [3.3, 3.2, 3.2, 2.8], "900 K": [2.8, 2.8, 2.8, 2.5]}, "highest_power_factor_over_relaxation_time_1e10_W_per_m_K2_s": {"300 K": 9.8, "600 K": 18, "900 K": 24}, "doping_at_that_power_factor_per_cm3": {"300 K": 4e+20, "600 K": 7e+20, "900 K": 1e+21}, "seebeck_coefficient_at_that_power_factor_microvolt_per_K": {"300 K": 170, "600 K": 174, "900 K": 178}, "gap_of_these_bands_eV": 3.96}, "ground_state": {"method": "r²SCAN", "program": "dft", "energy_above_hull_meV_per_atom": 0, "magnetic_order": "none"}, "notes_on_the_results": {"notes": ["The bands are r²SCAN's, corrected by a fit to HSE06's own levels at 40 k-points. Near the edges the fit misses a point that is left out of it by about 1 meV, on average.", "The bands have a gap of 3.96 eV, against a gap of 3.31 eV in r²SCAN with spin–orbit coupling.", "Within 0.3 eV of their top, the valence bands have maxima at the zone-boundary point k = (0.5, 0.5, 0) (one valley). Here k is in the reciprocal axes of the conventional cell. Valleys with a barrier of under 15 meV between them count as one."]}, "run_times": {"this_property": ["r²SCAN+SOC single point with band energies, 4 runs (10 atoms, 48 k-points): from 11 s (bands at 8 k-points) to 25 s (bands at 88 k-points) on 16 vCPUs (AMD EPYC), summing to 76 s.", "Gaussian-process model of a hybrid's correction to the bands, 3 runs: 1 s each on 4 vCPUs (AMD EPYC), summing to 3 s.", "HSE06+SOC single point with band energies, 2 runs (10 atoms, 3×3×3 k-mesh, light settings): 58 s (bands at 14 k-points) and 80 s (bands at 18 k-points) on 16 vCPUs (AMD EPYC).", "BoltzTraP2, band interpolation and Boltzmann transport (10 atoms, 5 bands, 203 irreducible k-points): 3 s on 4 vCPUs (AMD EPYC).", "BoltzTraP2, band interpolation and search for valleys (10 atoms, 5 bands, 203 irreducible k-points): 2 s on 4 vCPUs (AMD EPYC).", "Together these used 58 vCPU-minutes."]}}